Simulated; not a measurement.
{"formula": "Y2MgNi", "space_group": "P4/mmm", "property": "optical response and colour of a metal", "method": {"name": "r²SCAN", "program": "dft", "known_error": "In our tests on 21 metals, its reflectance near 633 nm missed the measured one by 4 percentage points in the median, but by 19 to 28 in copper, TiN and AuAl₂, and in an earlier test by 38 in VN."}, "notes": ["The spectrum is that of independent particles, without local fields or spin–orbit coupling. The free electrons' damping isn't calculated, but taken as 0.1 eV. The transitions between bands are smeared by 0.1 eV, and their lifetimes, which would smooth peaks and dips, are left out.", "A reflectance is a flat surface's at normal incidence, and the colour is that of its mirror reflection in daylight. They and ε are means over polarisations. The film is free-standing and has that mean ε, and the sunlight is AM1.5G. The sphere is far smaller than the wavelength, and a value for a range is a mean over photon energy. The dip is the lowest clear local minimum from 390 to 750 nm, and its place is only rough.", "The lowest plasmon is taken as the first energy at which ε₁ rises through zero with an ε₂ under 2, or under 5 if that zero is sharp. The strongest peak of energy loss can lie far higher. Over 8 eV ε₁ often grazes zero, so the plasmon can be many eV wide, and another zero could have counted. Its energy hasn't been tested against measurement."], "structure": {"cell": {"a": 3.45, "c": 7.887}, "sites": [["Y", "2g", 0, 0, 0.2967], ["Mg", "1c", 0.5, 0.5, 0], ["Ni", "1d", 0.5, 0.5, 0.5]], "relaxed_in": "r²SCAN", "starting_structure": "a calculated one from the Alexandria database"}, "values": {"unscreened_plasma_energy_of_free_electrons_eV": 4.13, "least_unscreened_plasma_energy_over_polarisations_eV": 3.42, "polarisation_of_plasmon_and_onset": "across c", "lowest_plasmon_eV": 12.02, "interband_onset_eV": null, "reflectance_percent": {"450 nm": 50, "550 nm": 53, "633 nm": 50, "650 nm": 51}, "permittivity_at_633_nm": {"ε1": -1.7, "ε2": 15}, "dip_in_reflectance": {"wavelength_nm": 630, "reflectance_percent": 50}, "interband_ε2": {"0.5 eV": 60, "0.75 eV": 45, "1 eV": 27, "1.25 eV": 18, "1.5 eV": 14, "2 eV": 15, "3 eV": 8.6, "5 eV": 6.2}, "plasmonic_quality_−ε1/ε2_at_633_nm": 0.12, "colour_CIELAB": {"L*": 78, "a*": -4, "b*": 2, "C*": 4}, "sunlight_absorbed_by_an_opaque_piece_percent": 41, "daylight_through_a_10_nm_film_percent": 30, "width_of_hyperbolic_range_eV": 0.0, "absorption_of_a_small_sphere_in_water_um2_per_um3": {"400 to 700 nm": 23, "700 to 1350 nm": 7.8}, "mean_interband_ε2_from_800_to_2500_nm": 31}, "ground_state": {"method": "r²SCAN", "program": "dft", "energy_above_hull_meV_per_atom": 34, "magnetic_order": "none"}, "notes_on_the_results": {"notes": ["The free electrons' plasma energy is 4.13 eV (4.4 across c and 3.4 along c). The plasmon is given for light polarised across c, where the crystal conducts best. That polarisation's ε₁ first rises through zero at 2.00 eV, but with an ε₂ of 13 that is too damped to count as a plasmon. The lowest zero that is sharp, or has little loss, is the plasmon at 12.02 eV.", "Up to 8 eV, the mean ε₂ of the transitions between bands has a local peak of 9.6 at 4.1 eV. For light polarised across c, the ε₂ of the transitions between bands is already over 1 at 0.3 eV, the lowest energy that is looked at, so no onset is given. A clear window, in which it stays under 1 just above the plasmon, is looked for only where the plasmon lies under 5 eV.", "At 633 nm, by axis, ε is −0.27 + 13i across c and −4.6 + 19i along c. Depending on the polarisation, it reflects 46% across c and 58% along c, a contrast of 12 points.", "Between 0.5 and 5 eV, a small sphere of it in water absorbs with its most prominent peak at 3.28 eV, where its cross-section for each volume is 47 μm² per μm³ and ε is −1.4 + 6.1i. By 5 eV that cross-section has risen further, to 80. The sphere's plasmon needs ε₁ near −3.5 and a small ε₂.", "From 3.38 eV to 3.78 eV, ε₁ is negative for one polarisation and positive for another, and that is the widest of several such stretches. But to count as hyperbolic it has to be larger in size than ε₂ in both, and no such range is 0.05 eV wide. Within that stretch it comes nearest at 3.64 eV, where ε is 1.6 + 8.8i across c and −0.49 + 6.8i along c."]}, "run_times": {"this_property": ["r²SCAN single point with independent-particle optics (4 atoms, 648 k-points, 324-point k-mesh for the optics, 69 bands, k·p interpolation between the k-points): 33 s on 4 vCPUs (AMD EPYC)."]}}